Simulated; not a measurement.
{"formula": "Ba2CaAg3Sn4", "space_group": "P-4m2", "property": "relaxed structure and formation energy", "method": {"name": "r²SCAN", "program": "dft", "known_error": "On alloys and other crystals with few anions or none in our tests, it missed measured formation enthalpies by 0.05 eV per atom and volumes by 1.5% on average. Its competing phases and elements may have used any of our builds. Put on one zero, their energies agreed within 0.13 meV per atom in nine of ten, but about one magnetic run in fifty ended in another state."}, "notes": ["A learned potential took the relaxation's first steps, and DFT finished it. No distortion of lower symmetry was looked for, except any that an order of spins or orbitals brings, so the crystal may be unstable against one.", "The values with spin–orbit coupling rest on a further run, with no atom moved. All the others leave it out.", "The hull is built from a list of measured and predicted phases of these elements, in the same method. Most of those were relaxed by a learned potential and then loosely by DFT, which in a few left the potential's cell as it was.", "In our tests the cohesive energies of 22 transition metals missed by 0.4 eV per atom on average, and a compound carries its elements' errors in proportion.", "The states at the Fermi level are averaged over about 0.1 eV.", "A label such as Ag1 counts that element's sites, in the structure's order.", "The formation energy is relative to bcc Ba, fcc Ca, fcc Ag and grey Sn.", "Our list of phases has no other structure of this formula, so none was compared.", "r²SCAN puts grey tin, the reference for Sn, about 0.1 eV per atom too far below white tin, the metal (against the real difference in Mehl et al., arXiv:2010.07168). So a metal's formation energy can be about 0.1 eV too high for each Sn atom, as our fit to measured intermetallics also finds, with a wide scatter. That changes its energy above the hull only where elemental Sn is a competing phase."], "structure": {"cell": {"a": 4.783, "c": 12.647}, "sites": [["Ba", "2g", 0, 0.5, 0.2646], ["Ca", "1a", 0, 0, 0], ["Ag", "1b", 0.5, 0.5, 0], ["Ag", "2g", 0, 0.5, 0.6276], ["Sn", "1c", 0.5, 0.5, 0.5], ["Sn", "1d", 0, 0, 0.5], ["Sn", "2g", 0, 0.5, 0.847]], "relaxed_in": "r²SCAN", "before_relaxation": {"source": "a calculated one from the Alexandria database", "space_group": "P-4m2", "cell": {"a": 4.828, "c": 12.637}, "sites": [["Ba", "2g", 0, 0.5, 0.2639], ["Ca", "1a", 0, 0, 0], ["Ag", "1b", 0.5, 0.5, 0], ["Ag", "2g", 0, 0.5, 0.627], ["Sn", "1c", 0.5, 0.5, 0.5], ["Sn", "1d", 0, 0, 0.5], ["Sn", "2g", 0, 0.5, 0.8476]]}}, "values": {"formation_energy_eV_per_atom": -0.456, "energy_above_hull_meV_per_atom": 110, "cohesive_energy_eV_per_atom": 3.24, "band_gap_eV": 0.0, "states_at_fermi_level_per_eV_per_atom": 0.61, "unenhanced_sommerfeld_coefficient_mJ_per_K2_per_mol_of_atoms": 1.45, "density_g_per_cm3": 6.39, "volume_Å3_per_atom": 28.93, "magnetic_order": "none", "formation_energy_with_spin_orbit_eV_per_atom": -0.46, "band_gap_with_spin_orbit_eV": 0.0, "states_at_fermi_level_with_spin_orbit_per_eV_per_atom": 0.62, "dimensions_of_bonding": 3, "is_polar": false, "nearest_neighbours_Å": {"Ag–Sn": 2.77, "Ca–Sn": 3.08, "Ba–Ag": 3.65}, "neighbours": {"Ba": "6 Ag (4 at 3.65 and 2 at 4.11 Å), 8 Sn (4 at 3.66 and 4 at 3.82 Å) and 2 Ca at 4.11 Å", "Ca": "4 Sn at 3.08 Å, 4 Ag at 3.38 Å and 4 Ba at 4.11 Å", "Ag1": "4 Sn at 3.08 Å, 4 Ca at 3.38 Å and 4 Ba at 4.11 Å", "Ag2": "5 Sn (1 at 2.77 and 4 at 2.88 Å) and 4 Ba at 3.65 Å", "Sn1 and Sn2": "4 Ag at 2.88 Å, 4 Sn at 3.38 Å and 4 Ba at 3.82 Å [distorted cuboctahedron]", "Sn3": "3 Ag (1 at 2.77 and 2 at 3.08 Å), 2 Ca at 3.08 Å and 4 Ba at 3.66 Å"}, "lowest_mixture_of_other_formulas": [{"formula": "Ba2AgSn3", "space_group": "Fddd", "share_of_atoms": 0.6, "formation_energy_eV_per_atom": -0.662, "structure_is_by_analogy": true}, {"formula": "CaAgSn", "space_group": "P-6m2", "share_of_atoms": 0.3, "formation_energy_eV_per_atom": -0.564, "structure_is_by_analogy": true}, {"formula": "Ag", "share_of_atoms": 0.1}], "energy_above_that_mixture_meV_per_atom": 110}, "notes_on_the_results": {"notes": ["No lower state came from starting with parallel or opposed spins."]}, "run_times": {"relaxation_and_ground_state": ["The learned potential PET-MAD, first guess at the structure, which DFT may not use (10 atoms): 16 s on 4 vCPUs (AMD EPYC).", "r²SCAN single point, 7 runs (10 atoms): from 19 s (128 k-points, light settings) to 80 s (324 k-points) on 4 vCPUs (Intel Xeon), summing to 6.2 min.", "r²SCAN single point, 4 runs (20 atoms, 64 k-points, spin-polarised, light settings): 24 to 44 s each on 16 vCPUs (Intel Xeon), summing to 2.1 min.", "r²SCAN relaxation (10 atoms, 128 k-points, 5 steps): 18 s on 16 vCPUs (Intel Xeon).", "r²SCAN single point with band energies (10 atoms, 144 k-points, bands at 102 k-points): 22 s on 16 vCPUs (Intel Xeon).", "r²SCAN single point with density of states (10 atoms, 72 k-points, 576-point k-mesh for the density of states): 79 s on 4 vCPUs (Intel Xeon).", "r²SCAN+SOC single point with density of states (10 atoms, 72 k-points, 576-point k-mesh for the density of states): 53 s on 16 vCPUs (Intel Xeon).", "Together these used 90 vCPU-minutes."]}}